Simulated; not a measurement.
{"formula": "SrAgSbTe3", "space_group": "P2_1/m", "property": "infrared spectrum", "method": {"name": "r²SCAN+rVV10, from the harmonic vibrations at Γ and the Born charges, with the response to a field in r²SCAN", "program": "dft", "known_error": "In our tests of r²SCAN on 200 measured infrared and Raman lines of 41 crystals, half of the frequencies were within 1.6% and nine in ten within 7%, soft ones worst, but no intensity was compared with a measurement."}, "notes": ["By symmetry, the optical modes are 12Ag + 6Bg, seen in Raman spectra alone; and 5Au + 10Bu, seen in infrared spectra alone.", "Only a few kinds of bond are examined in naming a mode's motion, so it may also stretch others.", "The lines are at their harmonic, transverse frequencies. Stability away from Γ wasn't calculated. Intensities are areas, averaged over directions and for a mole of the formula as it's written. A relative one has the largest as 100, and is null where symmetry forbids the line. Brackets give the direction of the field that is absorbed. Only the main shares of the kinetic energy are given.", "The values leave out spin–orbit coupling.", "The remaining notes are on the crystal's structure and ground state.", "r²SCAN+rVV10 puts Cu's and Ag's filled d levels too high, so such a compound's gap is typically 0.6 to 1.1 eV too narrow, and can close.", "With spin–orbit coupling a gap in r²SCAN+rVV10 is usually too narrow, so it needn't be nearer the real one than the gap without."], "values": {"infrared_active_lines": 15, "strongest_line_cm-1": 56, "its_intensity_km_per_mol": 712, "total_intensity_km_per_mol": 2015, "highest_polar_longitudinal_frequency_cm-1": 162, "lines": [{"frequency_cm-1": 28, "symmetry": "Bu (⊥ b)", "relative_intensity": 0, "raman_active": false, "kinetic_energy": "Te 53%, Ag 33%"}, {"frequency_cm-1": 38, "symmetry": "Ag", "relative_intensity": null, "raman_active": true, "kinetic_energy": "Te 40%, Sb 33%, Sr 20%"}, {"frequency_cm-1": 43, "symmetry": "Au (∥ b)", "relative_intensity": 2, "raman_active": false, "kinetic_energy": "Ag 47%, Te 47%"}, {"frequency_cm-1": 46, "symmetry": "Bg", "relative_intensity": null, "raman_active": true, "kinetic_energy": "Sb 61%, Te 28%"}, {"frequency_cm-1": 49, "symmetry": "Ag", "relative_intensity": null, "raman_active": true, "kinetic_energy": "Te 44%, Sr 27%, Sb 17%"}, {"frequency_cm-1": 56, "symmetry": "Au (∥ b)", "relative_intensity": 100, "raman_active": false, "kinetic_energy": "Sb 75%, Te 22%", "motion": "stretches Sb–Te"}, {"frequency_cm-1": 58, "symmetry": "Bg", "relative_intensity": null, "raman_active": true, "kinetic_energy": "Te 50%, Sb 22%, Sr 18%"}, {"frequency_cm-1": 62, "symmetry": "Bu (⊥ b)", "relative_intensity": 0, "raman_active": false, "kinetic_energy": "Ag 48%, Te 36%"}, {"frequency_cm-1": 71, "symmetry": "Ag", "relative_intensity": null, "raman_active": true, "kinetic_energy": "Ag 54%, Te 28%, Sb 17%"}, {"frequency_cm-1": 74, "symmetry": "Bu (⊥ b)", "relative_intensity": 16, "raman_active": false, "kinetic_energy": "Te 36%, Sb 22%, Ag 21%"}, {"frequency_cm-1": 78, "symmetry": "Ag", "relative_intensity": null, "raman_active": true, "kinetic_energy": "Te 54%, Ag 24%"}, {"frequency_cm-1": 78, "symmetry": "Bg", "relative_intensity": null, "raman_active": true, "kinetic_energy": "Te 78%", "motion": "stretches Sb–Te"}, {"frequency_cm-1": 81, "symmetry": "Au (∥ b)", "relative_intensity": 3, "raman_active": false, "kinetic_energy": "Te 48%, Ag 36%, Sr 16%", "motion": "stretches Ag–Te"}, {"frequency_cm-1": 90, "symmetry": "Bu (⊥ b)", "relative_intensity": 36, "raman_active": false, "kinetic_energy": "Sr 57%, Te 38%"}, {"frequency_cm-1": 90, "symmetry": "Ag", "relative_intensity": null, "raman_active": true, "kinetic_energy": "Te 45%, Sr 31%, Ag 23%"}, {"frequency_cm-1": 97, "symmetry": "Ag", "relative_intensity": null, "raman_active": true, "kinetic_energy": "Te 55%, Ag 27%, Sb 18%", "motion": "stretches Sb–Te and Ag–Te"}, {"frequency_cm-1": 97, "symmetry": "Bu (⊥ b)", "relative_intensity": 49, "raman_active": false, "kinetic_energy": "Te 50%, Sr 40%"}, {"frequency_cm-1": 100, "symmetry": "Ag", "relative_intensity": null, "raman_active": true, "kinetic_energy": "Sr 54%, Te 42%"}, {"frequency_cm-1": 101, "symmetry": "Au (∥ b)", "relative_intensity": 4, "raman_active": false, "kinetic_energy": "Te 84%"}, {"frequency_cm-1": 102, "symmetry": "Bg", "relative_intensity": null, "raman_active": true, "kinetic_energy": "Sr 53%, Te 25%, Ag 21%"}, {"frequency_cm-1": 107, "symmetry": "Au (∥ b)", "relative_intensity": 29, "raman_active": false, "kinetic_energy": "Sr 54%, Te 45%"}, {"frequency_cm-1": 108, "symmetry": "Bg", "relative_intensity": null, "raman_active": true, "kinetic_energy": "Te 88%"}, {"frequency_cm-1": 109, "symmetry": "Bu (⊥ b)", "relative_intensity": 32, "raman_active": false, "kinetic_energy": "Te 51%, Sr 20%, Sb 17%", "motion": "stretches Sb–Te"}, {"frequency_cm-1": 109, "symmetry": "Ag", "relative_intensity": null, "raman_active": true, "kinetic_energy": "Te 64%, Ag 25%", "motion": "stretches Ag–Te"}, {"frequency_cm-1": 113, "symmetry": "Ag", "relative_intensity": null, "raman_active": true, "kinetic_energy": "Te 76%", "motion": "stretches Ag–Te"}, {"frequency_cm-1": 115, "symmetry": "Bu (⊥ b)", "relative_intensity": 0, "raman_active": false, "kinetic_energy": "Te 66%, Ag 29%", "motion": "stretches Ag–Te"}, {"frequency_cm-1": 117, "symmetry": "Bu (⊥ b)", "relative_intensity": 0, "raman_active": false, "kinetic_energy": "Te 93%"}, {"frequency_cm-1": 121, "symmetry": "Ag", "relative_intensity": null, "raman_active": true, "kinetic_energy": "Te 89%"}, {"frequency_cm-1": 127, "symmetry": "Bg", "relative_intensity": null, "raman_active": true, "kinetic_energy": "Ag 59%, Te 31%", "motion": "stretches Ag–Te"}, {"frequency_cm-1": 130, "symmetry": "Bu (⊥ b)", "relative_intensity": 3, "raman_active": false, "kinetic_energy": "Te 46%, Sb 22%, Sr 17%"}, {"frequency_cm-1": 132, "symmetry": "Ag", "relative_intensity": null, "raman_active": true, "kinetic_energy": "Te 37%, Sr 36%"}, {"frequency_cm-1": 146, "symmetry": "Ag", "relative_intensity": null, "raman_active": true, "kinetic_energy": "Sb 70%, Te 26%", "motion": "stretches Sb–Te"}, {"frequency_cm-1": 151, "symmetry": "Bu (⊥ b)", "relative_intensity": 9, "raman_active": false, "kinetic_energy": "Sb 69%, Te 22%", "motion": "stretches Sb–Te"}]}, "structure": {"cell": {"a": 8.946, "b": 4.425, "c": 9.771, "beta": 102.9}, "sites": [["Ag", "2e", 0.0739, 0.25, 0.0805], ["Sr", "2e", 0.1842, 0.25, 0.7567], ["Sb", "2e", 0.6702, 0.25, 0.6494], ["Te", "2e", 0.1037, 0.25, 0.383], ["Te", "2e", 0.5672, 0.25, 0.337], ["Te", "2e", 0.7433, 0.25, 0.9798]], "relaxed_in": "r²SCAN+rVV10", "starting_structure": "a calculated one from the Alexandria database"}, "ground_state": {"method": "r²SCAN+rVV10", "program": "dft", "energy_above_hull_meV_per_atom": 42, "magnetic_order": "none"}, "notes_on_the_results": {"notes": ["The Born charges, as means over directions and each element's atoms, are 0.90 for Ag, 3.25 for Sr, 5.44 for Sb and −3.20 for Te. A line's dipole needn't follow from the mean Born charges, since their principal values run from 0.40 to 1.24 for Ag, from 2.52 to 7.80 for Sb and from −5.08 to −1.53 for Te."]}, "run_times": {"this_property": ["r²SCAN+rVV10 finite-difference Γ-point phonons with their ground state (12 atoms, 72 k-points): 4.2 min on 16 vCPUs (Intel Xeon).", "r²SCAN DFPT permittivity and Born charges with their ground state (12 atoms, 72 k-points, further k-points of its own for the field's response): 3.0 min on 16 vCPUs (Intel Xeon).", "Together these used 1.9 vCPU-hours."]}}